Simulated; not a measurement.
{"formula": "Ba2InSnO6", "space_group": "Fm-3m", "property": "optical response and colour of a metal", "method": {"name": "r²SCAN", "program": "dft", "known_error": "In our tests on 21 metals, its reflectance near 633 nm missed the measured one by 4 percentage points in the median, but by 19 to 28 in copper, TiN and AuAl₂, and in an earlier test by 38 in VN."}, "notes": ["The spectrum is that of independent particles, without local fields or spin–orbit coupling. The free electrons' damping isn't calculated, but taken as 0.1 eV. The transitions between bands are smeared by 0.1 eV, and their lifetimes, which would smooth peaks and dips, are left out.", "A reflectance is a flat surface's at normal incidence, and the colour is that of its mirror reflection in daylight. They and ε are means over polarisations. The film is free-standing and has that mean ε, and the sunlight is AM1.5G. The sphere is far smaller than the wavelength, and a value for a range is a mean over photon energy.", "These are the figures of the magnetic order that is given, and can change much with that order. The plasma energy and colour can be far off if the moments are false.", "The lowest plasmon is taken as the first energy at which ε₁ rises through zero with an ε₂ under 2, or under 5 if that zero is sharp. The strongest peak of energy loss can lie far higher.", "The remaining notes are on the crystal's structure and ground state.", "r²SCAN can give a metal moments that are too large, or that the real one lacks, and can choose the wrong order."], "caution": "The crystal's structure or ground state is in some doubt; see the notes after the results.", "structure": {"cell": {"a": 8.389}, "sites": [["Ba", "8c", 0.25, 0.25, 0.25], ["In", "4a", 0, 0, 0], ["Sn", "4b", 0.5, 0.5, 0.5], ["O", "24e", 0.2554, 0, 0]], "relaxed_in": "r²SCAN", "starting_structure": "a calculated one from the Alexandria database"}, "values": {"unscreened_plasma_energy_of_free_electrons_eV": 1.83, "lowest_plasmon_eV": 1.24, "interband_onset_eV": null, "width_of_clear_window_above_plasmon_eV": 4.96, "reflectance_percent": {"450 nm": 8, "550 nm": 6, "633 nm": 4, "650 nm": 4}, "permittivity_at_633_nm": {"ε1": 2.2, "ε2": 0.24}, "interband_ε2": {"0.5 eV": 7.2, "0.75 eV": 3.0, "1 eV": 0.93, "1.25 eV": 0.75, "1.5 eV": 0.59, "2 eV": 0.2, "3 eV": 0.06, "5 eV": 0.77}, "colour_CIELAB": {"L*": 28, "a*": -1, "b*": -11, "C*": 11}, "sunlight_absorbed_by_an_opaque_piece_percent": 79, "daylight_through_a_10_nm_film_percent": 97, "absorption_of_a_small_sphere_in_water_um2_per_um3": {"400 to 700 nm": 0.85, "700 to 1350 nm": 16}, "mean_interband_ε2_from_800_to_2500_nm": 2.0}, "ground_state": {"method": "r²SCAN", "program": "dft", "energy_above_hull_meV_per_atom": 64, "magnetic_order": "ferromagnetic"}, "notes_on_the_results": {"notes": ["With the transitions between bands, the lowest plasmon lies at 1.24 eV, where the mean ε₁ rises through zero and ε₂, with the free electrons' part, is 0.89.", "The mean ε₂ of the transitions between bands is already over 1 at 0.3 eV, the lowest energy that is looked at, so no onset is given. But it falls under 1 higher up. Counting only energies below 5 eV, it stays there longest from 0.99 eV, and that stretch ends at 6.20 eV. It stays under 1 from the plasmon up to 6.20 eV, which is a clear window of 4.96 eV.", "Between 0.5 and 5 eV, a small sphere of it in water absorbs with its most prominent peak at 0.97 eV, where its cross-section for each volume is 69 μm² per μm³ and ε is −3.2 + 1.4i. The sphere's plasmon needs ε₁ near −3.5 and a small ε₂.", "The remaining notes are on the crystal's structure and ground state.", "The crystal's carriers and moments are those of holes in its anions' p bands. A functional without exact exchange spreads such holes too far, and so can a hybrid on the same symmetric structure. A real crystal would probably trap them, on single anions or in bonds between two, and not be a magnetic metal."]}, "run_times": {"this_property": ["r²SCAN single point with independent-particle optics (10 atoms, 9×9×9 k-mesh, 98 bands, k·p interpolation between the k-points, spin-polarised): 70 s on 4 vCPUs (AMD EPYC)."]}}